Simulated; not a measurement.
{"what": "Modifying a surface, as before an etch: added HF, on a rearranged form of amorphous InGaZnO₄ with OH", "coverage": "6 HF molecules in the cell, which is 5.2 per nm²", "series": "The coverage changes, through 1, 2, 4, 6 and 8 in the cell.", "method": "Plane-wave PAW DFT in our DFT code, with a smooth cutoff centred on 570 eV, a Γ-centred 2×2 mesh, a dipole correction, and Gaussian smearing of 0.02 eV, extrapolated to zero. Slabs and gases were relaxed in r²SCAN+rVV10. RPBE, rev-vdW-DF2 and HSE06 are single points on the r²SCAN+rVV10 structures and lattice, and of those only rev-vdW-DF2 has dispersion. The cell keeps the untreated lattice, so a modified layer can be strained. Energies have no zero-point, thermal or spin–orbit terms, and none is a barrier. Each slab's energy had a search for lower electronic states, spin-polarised ones included (a lighter one in HSE06). Each gas is the lowest of a few shapes, in each functional's own lowest spin, which needn't be the measured ground state.", "starting_surface": "Ga₁₂In₁₂Zn₁₂H₁₄O₅₅, over 116.4 Å². The slab was cut from a glass that the learned potential PET-MAD-S 1.6 quenched from the melt, and that r²SCAN+rVV10 relaxed to zero stress. Its lower part is held, and carries three split water molecules. That potential placed the water, and annealed the slab, and r²SCAN+rVV10 then chose among several forms. This is one patch of 1.2 nm² of one glass, whose sites differ from each other and from other patches'. All that, and any count in its name, describes the surface as it was first made. A further search with nothing added, on learned potentials and then in DFT, found a rearranged form, which is the start here. Its energy against the first, in eV a cell, is -0.44 in r²SCAN+rVV10, -0.20 in RPBE and -0.43 in rev-vdW-DF2. Back bonds broken: 3 Ga–O, 2 In–O and 1 Zn–O. New ones: 2 In–O, 1 Ga–O and 1 Zn–O. A real surface needn't have this form.", "search": "Basin hopping with short anneals, on the learned potentials PET-MAD-XS and PET-MAD-S (1.6), which have no spin, tried 8,119 structures, with the added atoms on the surface, in its bonds and beneath it. From the lowest, 200 more were tried on another learned potential. The lowest from a search that began on the surface as it was first made was a start and a candidate too. The lowest structures with other added elements were also tried here, first on a learned potential. The surface's own atoms could move, but none was added or lost. A structure didn't count if a molecule had come off (but for a hydride that hydrogen bonds hold), if two like added atoms had bonded, if one lay among the held atoms, or if it stood over 6 Å above the starting top. DFT calculated 21 of them and relaxed 15, with PET-MAD-S choosing the optimiser's steps. The lowest in this cell needn't be the real surface's form, nor one that it can reach.", "known_errors": "This surface's values haven't been checked against measurements. On elemental metals, r²SCAN+rVV10 overbound 14 measured adatoms by a mean 12% of their bonds (0.41 eV), and RPBE erred by 5%. Against nine measured enthalpies of reactions among main-group gases, the bare electronic energies were off by a mean 2% (0.16 eV) in r²SCAN+rVV10, 8% in RPBE, 5% in rev-vdW-DF2 and 2% in HSE06. Against four of tungsten's fluorides, which also lack spin–orbit coupling, r²SCAN+rVV10 overbound by a mean 7% (0.9 eV). Removal energies haven't been checked against measurements, and aren't etch rates. They can jump by several eV between coverages, with how well the hole heals. Of about 1,600 whose remaining atoms another calculation also reached, a fifth were over 10% lower with the rest in its lowest known form. RPBE's removal energies can be far below the others'. In one test each on Si, TiN and HfO₂, relaxing the slabs in RPBE at its own volume raised them by 1, 5 and 19% (up to 0.65 eV), which closed under a fifth of that difference. A second search, twice as hard and from another seed, ended over 0.05 eV a cell above or below the first in 3 of 78 plain overlayers, and in 33 of 76 rebuilt layers. Those 33 differed by a median 3% of the mean reaction energy (0.04 eV), and four by over 10%. On the same structures and one k-point, VASP differed from our DFT code by a mean 0.7% in both 173 reaction energies (0.01 eV) and 100 removal energies (0.03 eV). Lower structures can still have been missed. A rebuilt layer's shift of levels depends on the structure that its search ended in, which all the methods share. In 76 such layers a second search moved it by a mean 22% (0.24 eV) in r²SCAN+rVV10, and by up to 2 eV, with a change of sign. It moved 78 plain overlayers' shifts by a mean 4%, and seven of those by 0.05 to 0.5 eV.", "lowest_structure_in_r²SCAN+rVV10": "Back bonds broken in the cell: 7 (3 of them to the starting surface's bridging OH, NHₓ or F). Added atoms that lie beneath a neighbour, other than H on N, O or a halogen: 0. Still whole: 0 of the 6 HF. New bonds among the surface's own atoms: 1 In–O and 1 Ga–O. Formed, and still on the surface: 3 H₂O (3 bonded to an atom of the surface).", "reaction_energies_eV (negative is downhill)": [{"reaction": "HF(g) → HF(surface, split or whole)", "mean_from_the_starting_surface": {"r²SCAN+rVV10": -1.35, "RPBE": -0.74, "rev-vdW-DF2": -1.14, "HSE06": -1.06}, "methods_on_its_sign": "they agree", "mean_from_4_to_6_in_the_cell": {"r²SCAN+rVV10": -1.08, "RPBE": -0.73, "rev-vdW-DF2": -0.94, "HSE06": -0.87}}], "taking_off_an_atom": {"about": "The energy to take one atom of the surface into the gas, alone or with ligands from within 5 Å. PET-MAD-S ranked up to 12 unlike atoms that have enough within that reach, mostly with only their own and the nearest others, and DFT relaxed what the easiest of those left behind. That had no further search, so each value is an upper bound on its reaction's energy in this cell. A lone atom was taken from a modified site. Bonds and moves are net changes, since a like atom can drop into the hole. Only these products were tried.", "from_this_surface": [{"leaves_as": "InF₃(g)", "its_unpaired_electrons_in_r²SCAN+rVV10": 0, "energy_eV": {"r²SCAN+rVV10": 4.86, "RPBE": 2.34, "rev-vdW-DF2": 3.82, "HSE06": 3.75}, "methods_on_the_sign": "they agree", "bonds_cut": {"In–O": 5, "Zn–F": 4}, "net_bonds_gained_by_the_rest": {"Zn–O": 1, "Ga–O": 1, "Ga–F": -1}, "its_ligands": "It had 1 of its 3 ligands, and took 2 from other atoms.", "atoms_tried": 1, "largest_move_of_the_rest_Å": 4.24}, {"leaves_as": "GaF₃(g)", "its_unpaired_electrons_in_r²SCAN+rVV10": 0, "energy_eV": {"r²SCAN+rVV10": 4.98, "RPBE": 2.56, "rev-vdW-DF2": 4.0, "HSE06": 4.01}, "methods_on_the_sign": "they agree", "bonds_cut": {"Ga–O": 3, "Ga–F": 2, "Zn–F": 2}, "net_bonds_gained_by_the_rest": {"Ga–O": 1, "Zn–O": 1, "In–O": -1, "Zn–F": -1}, "its_ligands": "It had 1 of its 3 ligands, and took 2 from other atoms.", "atoms_tried": 2, "largest_move_of_the_rest_Å": 1.83, "with_the_rest_in_its_lowest_known_form": {"about": "Another calculation reached a lower structure of the remaining atoms, by taking GaF₃ off the surface with added HF (6 in the cell), in another structure of that surface. Getting there from this one may take several hops, which weren't calculated.", "energy_eV": {"r²SCAN+rVV10": 4.26, "RPBE": 2.46, "rev-vdW-DF2": 3.65, "HSE06": 3.49}}}, {"leaves_as": "ZnF₂(g)", "its_unpaired_electrons_in_r²SCAN+rVV10": 0, "energy_eV": {"r²SCAN+rVV10": 3.69, "RPBE": 1.76, "rev-vdW-DF2": 2.9, "HSE06": 2.93}, "methods_on_the_sign": "they agree", "bonds_cut": {"Zn–O": 3, "Zn–F": 1, "Ga–F": 1}, "its_ligands": "It had 2 of its 2 ligands already.", "atoms_tried": 2, "largest_move_of_the_rest_Å": 2.82}, {"leaves_as": "H₂O(g)", "its_unpaired_electrons_in_r²SCAN+rVV10": 0, "energy_eV": {"r²SCAN+rVV10": 1.15, "RPBE": 0.46, "rev-vdW-DF2": 0.96, "HSE06": 0.84}, "methods_on_the_sign": "they agree", "bonds_cut": {"Zn–O": 1}, "its_ligands": "It had 2 of its 2 ligands already.", "atoms_tried": 10, "largest_move_of_the_rest_Å": 0.32}]}, "the_modified_layer": {"about": "All in r²SCAN+rVV10, as means over each group. For the surface's own atoms, two numbers are the values before and after the modification. Bonds are judged by distance. A back bond joins two of the starting surface's atoms, other than H and terminal groups, and counts as broken once it's 25% longer or another atom has gone into it. ICOHP (more negative for a stronger covalent bond, and not a bond energy) and the bond order ICOBI come from our DFT code's own, still provisional projection, and compare only between bonds of the same elements. Bader's charges are left out where their basins are in doubt. Löwdin's depend on the projection, and show only trends.", "added_atoms": [{"atoms": "2 F, bonded to 1 Ga", "height_over_those_Å": 1.2, "Bader_charge_e": -0.77, "Löwdin_charge_e": -0.52, "F–Ga": {"length_Å": 1.821, "ICOHP_eV": -6.07, "ICOBI": 0.54}}, {"atoms": "1 F, bonded to 1 Zn", "height_over_those_Å": 1.81, "Bader_charge_e": -0.79, "Löwdin_charge_e": -0.64, "F–Zn": {"length_Å": 2.005, "ICOHP_eV": -1.41, "ICOBI": 0.15}}, {"atoms": "1 F, bonded to 1 In and 1 Zn", "height_over_those_Å": 0.08, "Bader_charge_e": -0.79, "Löwdin_charge_e": -0.58, "F–In": {"length_Å": 2.125, "ICOHP_eV": -3.67, "ICOBI": 0.33}, "F–Zn": {"length_Å": 2.114, "ICOHP_eV": -0.89, "ICOBI": 0.1}}, {"atoms": "1 F, bonded to 1 Ga and 2 Zn", "height_over_those_Å": 0.46, "Bader_charge_e": -0.79, "Löwdin_charge_e": -0.62, "F–Zn": {"length_Å": 2.044, "ICOHP_eV": -1.05, "ICOBI": 0.12}, "F–Ga": {"length_Å": 2.146, "ICOHP_eV": -2.78, "ICOBI": 0.23}}, {"atoms": "1 F, bonded to 2 Zn", "height_over_those_Å": 1.0, "Bader_charge_e": -0.78, "Löwdin_charge_e": -0.69, "F–Zn": {"length_Å": 2.016, "ICOHP_eV": -1.34, "ICOBI": 0.15}}, {"atoms": "6 H, bonded to 1 O", "height_over_those_Å": 0.34, "Bader_charge_e": 0.64, "Löwdin_charge_e": 0.4, "H–O": {"length_Å": 1.003, "range_Å": [0.97, 1.03], "ICOHP_eV": -8.81, "ICOBI": 0.69}}], "lowest_and_highest_added_atom_over_the_starting_top_Å": [-5.22, 0.8], "mean_distance_to_the_nearest_like_added_atom_Å": {"H": 3.66, "F": 2.94}, "the_surface's_atoms": [{"atoms": "3 Ga, bonded to 1 F of the added atoms", "rise_Å": 0.22, "Bader_charge_e": [1.93, 1.99], "change_of_Löwdin_charge_e": 0.05, "back_bonds_an_atom": {"before": 3.7, "kept": 3.0, "broken": 0.7}, "kept_back_bonds": {"to": "O", "length_Å": [1.845, 1.86], "ICOHP_eV": [-6.33, -5.97], "ICOBI": [0.676, 0.624]}}, {"atoms": "1 In, bonded to 1 F of the added atoms", "rise_Å": 0.32, "Bader_charge_e": [1.98, 2.03], "change_of_Löwdin_charge_e": 0.03, "back_bonds_an_atom": {"before": 6.0, "kept": 5.0, "broken": 1.0}, "kept_back_bonds": {"to": "O", "length_Å": [2.182, 2.166], "ICOHP_eV": [-3.54, -3.62], "ICOBI": [0.421, 0.42]}}, {"atoms": "6 O, bonded to 1 H of the added atoms", "rise_Å": 0.49, "Bader_charge_e": [-1.26, -1.27], "change_of_Löwdin_charge_e": 0.14, "back_bonds_an_atom": {"before": 2.3, "kept": 1.5, "broken": 0.8, "new": {"In": 0.2}}, "kept_back_bonds": {"to": "Ga, In, Zn", "length_Å": [1.969, 2.061], "ICOHP_eV": [-4.74, -3.58], "ICOBI": [0.549, 0.392]}}, {"atoms": "3 Zn, bonded to 2 F of the added atoms", "rise_Å": 0.15, "Bader_charge_e": [1.34, 1.4], "change_of_Löwdin_charge_e": 0.03, "back_bonds_an_atom": {"before": 4.3, "kept": 3.0, "broken": 1.3}, "kept_back_bonds": {"to": "O", "length_Å": [1.992, 2.009], "ICOHP_eV": [-1.7, -1.6], "ICOBI": [0.217, 0.204]}}], "broken_back_bonds_in_the_cell": 7}, "levels_eV": {"about": "The edges are the highest filled and lowest empty levels on the mesh, from the vacuum over the top face. The whole slab's are often states of its untreated back, so the upper half's take only levels with a third or more of their weight above about the starting slab's middle, and can jump by 1 eV or more as a level crosses that share. They are a thin slab's, which may be surface states, and aren't the bulk's ionisation energy or electron affinity.", "edges": {"r²SCAN+rVV10": {"before": {"whole_slab": [-6.23, -4.21], "upper_half": [-6.33, -4.21]}, "after": {"whole_slab": [-6.97, -4.93], "upper_half": [-7.19, -4.93]}}, "HSE06": {"before": {"whole_slab": [-6.98, -3.91], "upper_half": [-7.24, -3.91]}, "after": {"whole_slab": [-7.77, -4.68], "upper_half": [-8.1, -3.87]}}}, "rise_of_the_vacuum_level_over_the_held_atoms'_potential": {"r²SCAN+rVV10": 0.82, "RPBE": 0.8, "rev-vdW-DF2": 0.79, "HSE06": 0.87}}, "other_structures": {"others_that_r²SCAN+rVV10_relaxed_to_within_0.01_to_0.2_eV_a_cell": 8, "some_with_other_sites_or_bonds (which needn't be the next lowest)": [{"r²SCAN+rVV10_energy_above_this_one_eV_a_cell": 0.14, "added_atoms": "6 H bonded to 1 O; 3 F bonded to 1 Zn; 1 F bonded to 1 Ga; 1 F bonded to 2 Ga and 1 In, with at least one of those over 0.6 Å above it; 1 F bonded to 2 In. Broken bonds of the surface's own: 6. New ones: 3."}]}, "structure": {"about": "Relaxed in r²SCAN+rVV10, in Cartesian Å, and without its 31 deepest atoms.", "cell": [[10.829, 0.0, 0.0], [0.318, 10.751, 0.0], [0.0, 0.0, 32.0]], "added": ["H 9.54 8.66 14.76", "H 0.55 1.30 14.10", "F 10.04 0.79 14.02", "F 7.89 7.88 14.00", "F 1.72 9.63 12.82", "H 6.48 5.63 12.79", "F 9.06 9.69 12.54", "H 4.83 9.08 12.46", "F 5.06 5.78 12.03", "F 2.76 1.04 11.60", "H 4.23 1.31 10.71", "H 6.37 10.21 8.73"], "others": ["O 10.45 8.99 14.68", "H 10.36 9.97 14.65", "O 1.51 1.67 14.00", "H 2.05 0.87 13.88", "H 0.43 4.68 13.85", "H 6.58 9.23 13.52", "H 9.45 3.13 13.14", "H 3.53 4.25 13.07", "O 0.33 4.24 13.00", "O 7.44 5.41 12.89", "O 6.15 9.70 12.79", "O 10.23 6.79 12.69", "Zn 10.83 8.62 12.68", "O 8.73 2.78 12.61", "Ga 8.43 6.96 12.53", "H 3.18 8.98 12.48", "O 3.49 3.62 12.33", "Zn 9.19 0.88 12.21", "In 1.54 2.71 12.08", "O 4.00 8.65 12.03", "Ga 7.95 4.11 11.63", "Ga 10.87 5.43 11.49", "Ga 7.28 9.59 11.35", "O 0.11 1.29 11.27", "Ga 4.77 4.24 11.10", "O 6.38 3.38 11.05", "O 7.90 7.86 11.01", "Zn 1.58 10.44 10.96", "O 7.74 0.43 10.87", "O 9.15 5.22 10.77", "O 1.33 6.58 10.75", "O 11.09 9.01 10.68", "H 1.01 7.51 10.60", "O 0.97 4.00 10.45", "Zn 4.19 8.77 10.11", "O 4.52 1.59 9.82", "O 6.08 9.12 9.82", "In 6.83 1.78 9.69", "O 4.14 4.57 9.46", "In 10.56 2.19 9.44", "O 2.84 10.24 9.40", "O 8.69 3.08 9.32", "In 2.27 5.50 9.23", "Ga 7.15 7.60 9.23", "O 7.07 5.74 9.15", "Ga 10.30 9.26 9.08", "O 3.35 7.45 8.93", "Ga 8.73 4.93 8.82", "Ga 2.98 1.20 8.79", "O 9.99 0.27 8.51", "O 8.79 8.32 8.36", "O 1.52 2.25 8.35", "Zn 5.70 4.62 8.24", "O 10.40 5.43 8.19", "O 6.55 0.10 8.11", "Zn 2.42 8.98 7.97", "O 6.47 2.80 7.96", "O 0.60 8.48 7.81", "O 6.29 7.77 7.38", "Zn 4.38 7.15 7.38", "O 2.18 5.18 7.18", "O 3.68 0.93 7.12", "In 0.57 3.85 6.89", "In 10.23 7.10 6.84", "In 7.68 9.35 6.78", "Zn 8.08 2.97 6.75", "O 9.91 2.41 6.73", "Ga 10.22 0.60 6.68", "O 8.09 4.94 6.62", "In 5.63 1.43 6.60", "O 4.99 5.46 6.58", "O 3.44 8.63 6.24", "O 0.99 0.13 5.88", "O 9.25 10.39 5.79"]}, "run_times": ["r²SCAN+rVV10 relaxation of the starting surface in our DFT code, with other functionals' single points, 2 runs (105 atoms): 732 to 1,729 s each on 16 vCPUs (AMD EPYC, Intel Xeon).", "r²SCAN+rVV10 relaxations of a gas in our DFT code, with other functionals' single points, 5 runs (2 to 4 atoms): 88 to 1,851 s each on 8 vCPUs (AMD EPYC, Intel Xeon).", "r²SCAN+rVV10 relaxations with the treatment undone, in our DFT code (105 atoms): 274 s on 16 vCPUs (Intel Xeon).", "HSE06 single points in our DFT code, from r²SCAN+rVV10's states, 2 runs (105 to 117 atoms): 1,409 to 6,114 s each on 32 vCPUs (AMD EPYC 9755).", "basin hopping on the learned potentials PET-MAD-XS and PET-MAD-S (1.6), 2 runs (117 atoms): 2,922 to 3,034 s each on 16 vCPUs (AMD EPYC).", "random changes to structures, with no calculation: 9 s on 4 vCPUs (AMD EPYC).", "relaxations with a learned potential, and not DFT, 3 runs (117 atoms): 1 to 37 s each on one shared H100.", "r²SCAN+rVV10 relaxations of a coverage's candidates in our DFT code, with other functionals' single points (117 atoms): 2,333 s on 16 vCPUs (AMD EPYC).", "r²SCAN+rVV10 relaxations of the surfaces that products leave behind, in our DFT code, with other functionals' single points (113 atoms): 3,265 s on 16 vCPUs (AMD EPYC)."]}